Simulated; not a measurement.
{"formula": "CaMgAu2Zn2", "space_group": "P-3m1", "property": "orbital make-up of the electronic states", "method": {"name": "r²SCAN, with Löwdin's projections of the states", "program": "our DFT code", "known_error": "In our tests on 61 crystals, our DFT code and VASP agreed within 0.05 eV on a centre and 1 point on a share nine times in ten, but another choice of orbitals often changes a share by 10 to 60% of itself, and typically moves a centre by 0.1 eV, or by 0.3 for an early metal's d and 0.7 for a metal's p."}, "notes": ["Our DFT code projects the states on free atoms' orbitals, made orthogonal by Löwdin's method, and our own script averages over energy, so counts and shares are approximate.", "A shell's centre is the mean energy of the middle 80% of its filled states, over all its element's atoms, and its marks are the means around their 10% and 90% points. Its count includes its share of the bonds, so a formally empty shell has one too.", "In our tests against measurement (in arXiv:1505.05245 and arXiv:2007.11150), r²SCAN put the d states of Zn and Cd 1.6 to 3.2 eV too high.", "Energies are from the Fermi level, and states are counted down to −12 eV, or −17 for Zn 3d. A shell may have gaps between its marks, so its centre is a mean and needn't be a level. Weight in a distant band can pull a mark far out, and the centre too.", "Densities of states are of both spins, and are converged to about 5%, except beside narrow peaks and in dips. Those at the Fermi level are averaged over about 0.1 eV, so beside a steep edge they take in its tail.", "The empty d shell of Ca is projected on for the shares, and not for the counts.", "The d shell of Ca is wide enough to take in part of the neighbours' states, so its weight at the Fermi level can be too high.", "These states are calculated without spin–orbit coupling, which would split Au 5d."], "caution": "Some of these results are doubtful; see the notes after them.", "structure": {"cell": {"a": 4.468, "c": 6.772}, "sites": [["Ca", "1a", 0, 0, 0], ["Mg", "1b", 0, 0, 0.5], ["Au", "2d", "1/3", "2/3", 0.2881], ["Zn", "2d", "1/3", "2/3", 0.7025]], "relaxed_in": "r²SCAN", "starting_structure": "a calculated one from the Alexandria database"}, "values": {"filled_shells": {"Au 5d": {"electrons_per_atom": 9.8, "centre_eV": -4.93, "lower_mark_eV": -6.3, "upper_mark_eV": -4.2}, "Zn 3d": {"electrons_per_atom": 10.0, "centre_eV": -7.55, "lower_mark_eV": -7.8, "upper_mark_eV": -6.8}}, "states_at_the_fermi_level_per_eV_per_atom": 0.37, "mean_states_per_eV_per_atom_in_ranges_from_the_fermi_level": {"−1.5 to 0 eV": 0.32, "−0.3 to 0 eV": 0.38, "0 to 0.3 eV": 0.34, "0 to 1.5 eV": 0.36}, "shares_at_the_fermi_level_percent": {"Ca 3d": 19, "Au 5d": 5, "the rest": 76}, "states_at_the_fermi_level_per_eV_per_atom_of_its_element": {"Ca 3d": 0.42, "Au 5d": 0.051, "Zn 3d": 0.005}}, "ground_state": {"method": "r²SCAN", "program": "our DFT code", "energy_above_hull_meV_per_atom": 0, "magnetic_order": "none"}, "notes_on_the_results": {"notes": ["Within 1.5 eV of the Fermi level the density of states, per eV and atom and averaged over about 0.1 eV, is highest (0.41) at +1.10 eV. Within 1.5 eV of the Fermi level it is lowest (0.25) at the lower end of that range.", "The rest of the states lies in shells that aren't named, such as most elements' outer s, or in no orbital, as between the atoms. At the Fermi level it is so large that the named shells are a poor description. Most metals' empty p shells aren't projected on, so their neighbours' counts and shares take in part of that weight."]}, "run_times": {"this_property": ["Our DFT code, r²SCAN single point with density of states, 2 runs (6 atoms, 486 k-points, 2,890-point k-mesh for the density of states): 12 to 13 s each on 16 vCPUs (AMD EPYC).", "Of these, the runs added for the analysis of the shells (methods run: r²SCAN) used 3.2 vCPU-minutes.", "Of these, the runs added for the analysis of the Fermi level (methods run: r²SCAN) used 3.5 vCPU-minutes.", "A calculation may also rest on runs that weren't added for it."]}}